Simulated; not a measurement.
{"property": "adsorption energy", "adsorbate": "TaCl5", "adsorbate_name": "tantalum pentachloride", "adsorbate_formula": "Cl5Ta", "surface": "bare NiSi(010), in the setting Pnma, whose b is the shortest axis", "series": ["Adsorption of compounds of Ta on bare NiSi(010), in the setting Pnma, whose b is the shortest axis, changing the ligands", "Adsorption of the compounds MCl5 on bare NiSi(010), in the setting Pnma, whose b is the shortest axis, changing the central atom M", "Adsorption of TaCl5 on bare silicides and aluminides, changing the compound"], "definition": "The energy of the slab with one adsorbate, less those of the relaxed clean slab and the free adsorbate, so that a negative one means binding. It has no zero-point, thermal or spin–orbit term.", "method": "Plane-wave PAW DFT, with a dipole correction and Gaussian smearing of 0.2 eV, extrapolated to none. r²SCAN+rVV10 relaxed the slabs at a cutoff of 570 eV with a shifted 2×2 mesh, and their energies are single points with a shifted 3×3 mesh. rev-vdW-DF2 and vdW-DF2 each relaxed the lowest structure and its references again, with no search of its own (so a looser form may be lower in it) and with the slab scaled to its own lattice, at 510 eV (570 for vdW-DF2). The free adsorbate is in a box, at Γ with 0.01 eV of smearing. The DFT code's cutoffs are the middle of a smooth edge, and its single points have its search for lower electronic states. The slab's runs have no spin.", "slab": "The slab was cut from the bulk crystal, with 5 atomic layers. The lowest 2 are held at the bulk's places. Its cell has 40 Ni and 40 Si, and one adsorbate on one side, which is 0.89 per nm².", "search": "The learned potential PET-MAD with D3 and another learned potential proposed poses from 208 starts and 48 further moves. DFT took a few steps in 12 trials, and went on to relax 5. The search was for the whole molecule, and didn't look for its reactions, whose products may lie much lower. Starts were put in contact, so a barrier may lie between the gas and a structure here.", "known_errors": "This sort of face wasn't checked against measurements. On others r²SCAN+rVV10 mostly bound small adsorbates too strongly, with mean errors of 23% for atoms, radicals and CO on bare metals, 31% for other molecules there and 41% on bare conducting compounds. Against the RPA on its own structures, on Cu, Ru, Mo and TiN, r²SCAN+rVV10 bound molecules more strongly by 0.42 eV on average (44%, in 38 cases), and atoms and radicals by 0.45 eV (12%, in 17). rev-vdW-DF2 did so by 21% and 13%. In 70 random cases, two searches that were at least as thorough as this one differed by over 0.05 eV in five (by up to 1.2 eV, or about 50%), and in a sixth only one of them found a minimum with the molecule whole. So a lower structure is missed in a few per cent or more. In 25 cases, 1.3 to 2 times the area moved the energy by 0.02 eV on average (1%), and 0.19 at most. On ten metallic faces two more held layers moved CO's and O's energies by 0.06 eV on average (2%), and by 0.13 at most.", "notes": ["This five-layer slab takes a (1×2) distortion of up to 0.5 Å, which is calculated and not a measured one, and an adsorbate can change it.", "The energies here count from a higher, metastable form."], "doubts": ["Some of these results are doubtful; see the notes after them."], "adsorption_energy_eV": {"r²SCAN+rVV10": -2.35, "rev-vdW-DF2": -1.99, "vdW-DF2": -0.7}, "agreement": "The 3 functionals agree on the sign. They span 1.65 eV, or 70% of r²SCAN+rVV10's value.", "lower_product_from_another_start": {"about": "So in r²SCAN+rVV10 the whole adsorbate is at best metastable. The barrier to this wasn't calculated and may be high, and other products may lie lower.", "binding": "It is split into Cl3Ta (bonded to the surface's Ni and Si) and 2 × Cl (bonded to the surface's Si). Within the adsorbate 2 Ta–Cl bonds opened.", "energy_from_the_same_zero_eV": {"r²SCAN+rVV10": -3.23, "rev-vdW-DF2": null, "vdW-DF2": -1.48}, "why_null": {"rev-vdW-DF2": "In that functional the slab distorted far from the adsorbate, so its energy isn't that of binding alone."}}, "log10_of_the_desorption_rate_per_s": {"about": "Only an estimate, which takes the binding energy for the barrier. Its prefactor of 1e16 per second is assumed, and could be off by two or three powers of ten. Each 0.1 eV of error in the energy is about another, and r²SCAN+rVV10 mostly binds too strongly, so the true rate is probably higher, and may lie outside the range. A reaction may come first.", "150 °C": {"r²SCAN+rVV10": -12, "range_over_the_functionals": [-12, 8]}, "300 °C": {"r²SCAN+rVV10": -5, "range_over_the_functionals": [-5, 10]}}, "in_r²SCAN+rVV10": {"geometry": {"about": "A bond here is a distance within 0.4 Å of the sum of two covalent radii, or 0.3 Å with H.", "binding": "Its Ta is bonded to 2 Ni and 1 Si of the surface; 2 of its Cl are each bonded to 1 Ni of the surface; 1 of its Cl is bonded to 1 Si of the surface.", "bonds_to_the_surface": {"adsorbate Ta (which had bonds to 5 Cl) to surface Ni": {"ang": [2.56, 2.92], "bond_index_ICOBI": [0.51, 0.25]}, "adsorbate Cl (which had bonds to 1 Ta) to surface Ni": {"ang": [2.25, 2.31], "bond_index_ICOBI": [0.23, 0.21]}, "adsorbate Cl (which had bonds to 1 Ta) to surface Si": {"ang": [2.18], "bond_index_ICOBI": [0.64]}, "adsorbate Ta (which had bonds to 5 Cl) to surface Si": {"ang": [3.1], "bond_index_ICOBI": [0.2]}}, "height_of_its_lowest_Cl_over_the_outermost_Ni_and_Si_ang": 1.96, "its_most_changed_bonds_free_and_adsorbed_ang": {"Ta–Cl": [[2.319, 2.625], [2.267, 2.439], [2.267, 2.395], [2.267, 2.346]]}, "largest_move_in_the_slab_but_for_H_ang": {"Ni": 0.49}, "shortest_distance_to_its_periodic_images_ang": 5.41}, "parts_of_the_energy_eV": {"straining_the_slab": 0.49, "straining_the_adsorbate": 2.37, "between_its_periodic_images_without_the_slab": -0.02, "joining_the_two_in_those_shapes": -5.19}, "rVV10's_term_within_the_whole_eV": -0.69, "bader_charges_e": {"net_on_the_adsorbate's_atoms": -0.66, "at_its_closest_bonds_before_and_after": {"adsorbate Cl (which had bonds to 1 Ta)": [-0.5, -0.55], "surface Ni": [-0.28, -0.47], "adsorbate Ta (which had bonds to 5 Cl)": [2.56, 2.26], "surface Si": [0.27, 0.72]}}, "dipole_of_the_free_adsorbate_debye": 0.01, "work_function_clean_and_covered_eV": [4.81, 5.18], "d_band_centre_of_the_clean_site_from_the_fermi_level_eV": {"Ni": -1.92}, "vibrations": {"about": "Harmonic and unscaled. The slab is fixed but for atoms bonded to the adsorbate (unless 6.5 or more times as heavy as their partner), so some modes are partly the slab's. The zero-point change is with all of it fixed. The adsorbed list has only modes with over 12% of their kinetic energy on the adsorbate, so it may lack the Ni–Ta, Si–Cl and Si–Ta stretching against the surface, in which mostly the slab's lighter atom moves. Modes against the surface are rough, and those under 100 cm⁻¹ aren't listed.", "free_per_cm": [406, 405, 405, 365, 332, 188, 187, 167, 141, 141], "adsorbed_per_cm": [411, 378, 339, 314, 273, 267, 265, 259, 227, 207, 199, 188, 178, 167, 156, 155, 147, 145, 133, 115, 107], "change_of_zero_point_energy_on_adsorption_eV": 0.02}, "other_relaxed_structures": [{"binding": "Its Ta is bonded to 1 Ni and 2 Si of the surface; 2 of its Cl are each bonded to 1 Ni of the surface; 2 of its Cl are each bonded to 1 Si of the surface.", "closest_bonds": ["adsorbate Ta (which had bonds to 5 Cl) to surface Si, 2.59 Å", "adsorbate Cl (which had bonds to 1 Ta) to surface Ni, 2.28 Å"], "energy_from_the_same_zero_eV": -2.27}], "structure": {"about": "In Å, from the slab's nearest atom, with z along the outward normal.", "cell_ang": [[10.179, 0.0, 0.0], [0.0, 11.095, 0.0], [0.0, 0.0, 28.0]], "adsorbate": ["Ta 0.51 -1.78 2.48", "Cl 2.91 -1.36 2.52", "Cl 0.62 -0.96 4.67", "Cl -1.87 -1.48 2.60", "Cl 0.54 -3.95 3.16", "Cl 0.44 0.79 1.98"], "nearest_atoms_of_the_slab": ["Si 0.00 0.00 0.00", "Ni -1.53 -1.74 0.38", "Ni 3.39 -1.61 0.27", "Ni 0.92 -2.23 -0.01", "Si 0.18 -4.73 -0.03", "Si 2.61 2.74 0.02", "Ni 1.03 1.64 -1.42", "Si 2.67 -3.82 -0.06", "Si -2.43 -3.87 -0.02", "Ni -4.12 -2.25 -0.10", "Si 5.11 -0.15 -0.15", "Ni -1.51 1.11 -1.36"]}}, "as_the_other_functionals_relaxed_it": {"rev-vdW-DF2": {"lattice_longer_by_percent": 0.9, "binding": "Its Ta is bonded to 2 Ni and 1 Si of the surface; 2 of its Cl are each bonded to 1 Ni of the surface; 1 of its Cl is bonded to 1 Si of the surface. Within the slab 3 Ni–Si bonds formed.", "bond_from_its_Ta_to_Ni_ang": 2.59, "clean_slab's_largest_move_from_r²SCAN+rVV10's_scaled_one_ang": 0.5}, "vdW-DF2": {"lattice_longer_by_percent": 4.0, "bond_from_its_Ta_to_Ni_ang": 2.69, "clean_slab's_largest_move_from_r²SCAN+rVV10's_scaled_one_ang": 0.5}}, "orbital_levels_from_the_vacuum_eV": {"about": "An empty level within 1.2 eV of the vacuum is left out.", "r²SCAN+rVV10": {"free_adsorbate": {"highest_filled": -8.12, "lowest_empty": -4.33}}}, "notes_on_the_results": {"doubts": ["In rev-vdW-DF2 an atom of the slab far from the adsorbate moved by 0.5 Å, so that value may depend on the size of the cell, and compare two forms of the slab."]}, "runs_below": "They are those on the slab with its adsorbate, and any that ran out of memory. The references' had like inputs, and are left out with their warnings. The first steps were stopped after six on purpose, which the DFT code can call a failure.", "run_times": ["relaxations with a learned potential, and not DFT (86 atoms): 27 s on one shared H100.", "search for poses with the learned potential PET-MAD-S 1.6.0 and D3 (86 atoms): 924 s on 16 vCPUs (Intel Xeon).", "r²SCAN+rVV10 first steps from several poses in the DFT code, 4 runs (86 atoms): 320 to 1,388 s each on 8 vCPUs (AMD EPYC, Intel Xeon).", "r²SCAN+rVV10 relaxation, 5 runs (86 atoms): 172 to 1,743 s each on 8 vCPUs (AMD EPYC, Intel Xeon).", "r²SCAN+rVV10 forces at displaced structures, for vibrations, in the DFT code (86 atoms): 3,766 s on 8 vCPUs (AMD EPYC).", "run in the DFT code that needed more memory: 399 s on 8 vCPUs (AMD EPYC).", "r²SCAN+rVV10 single point (86 atoms): 316 s on 16 vCPUs (AMD EPYC).", "r²SCAN+rVV10 single point, 2 runs (86 atoms): 285 to 378 s each on 8 vCPUs (AMD EPYC).", "rev-vdW-DF2 relaxation, 2 runs (86 atoms): 127 to 580 s each on 8 vCPUs (AMD EPYC, Intel Xeon).", "rev-vdW-DF2 single point, 2 runs (86 atoms): 102 to 178 s each on 8 vCPUs (AMD EPYC, Intel Xeon).", "vdW-DF2 relaxation, 2 runs (86 atoms): 292 to 1,050 s each on 8 vCPUs (AMD EPYC, Intel Xeon).", "vdW-DF2 single point, 2 runs (86 atoms): 143 to 168 s each on 8 vCPUs (Intel Xeon)."]}